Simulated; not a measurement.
{"formula": "Rb2MnSiTe4", "space_group": "I-42m", "property": "band gap", "method": {"name": "HSE06, without phonons or spin–orbit coupling, but for the values that name the coupling", "program": "dft", "known_error": "In our tests on eight chalcogenides of divalent manganese, HSE06 missed the measured gap by 0.3 eV on average, and was about 1 eV too narrow in the one oxide."}, "notes": ["Whether the gap is direct is judged in the zone of the magnetic cell, which is twice as large as the crystal's primitive cell and folds its bands.", "That is with the moments along c, and is only an estimate, since a magnet's band edges may be other states in the two methods.", "The remaining notes are on the crystal's structure and ground state.", "r²SCAN+rVV10 can choose the wrong magnetic order, or give one to a crystal that really has none."], "values": {"band_gap_eV": 1.94, "gap_type": "indirect", "least_direct_gap_eV": 2.12, "band_gap_with_spin_orbit_eV": 1.77}, "structure": {"cell": {"a": 8.75, "c": 7.066}, "sites": [["Rb", "4c", 0, 0.5, 0], ["Mn", "2a", 0, 0, 0], ["Si", "2b", 0, 0, 0.5], ["Te", "8i", 0.1599, 0.1599, 0.2741]], "relaxed_in": "r²SCAN+rVV10", "starting_structure": "a calculated one from the Alexandria database"}, "ground_state": {"method": "r²SCAN+rVV10", "program": "dft", "energy_above_hull_meV_per_atom": 2, "band_gap_eV": 1.41, "band_gap_with_spin_orbit_eV": 1.24, "magnetic_order": "antiferromagnetic"}, "notes_on_the_results": {"notes": ["The gap with spin–orbit coupling is HSE06's, less the 0.17 eV that the coupling takes from the gap in r²SCAN+rVV10 on this structure."]}, "run_times": {"this_property": ["HSE06 single point with band energies (16 atoms, 16 k-points, bands at 4 k-points, spin-polarised): 1.7 min on 16 vCPUs (Intel Xeon)."]}}